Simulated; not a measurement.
{"formula": "PbSn3Te4", "space_group": "Pm-3m", "property": "surface energy and work function", "of": {"face": "(1 1 0)", "termination": "half a plane of Sn2Te2, with PbSnTe2 at 2.25 Å beneath it as cut"}, "method": {"name": "r²SCAN+rVV10 on a slab", "program": "dft", "known_error": "In our r²SCAN tests, work functions were 0.2 eV too low on average and up to 0.7 (37 faces of 16 crystals), and five elements' mean surface energies within 21% of measurement; compounds' are untested."}, "notes": ["The surface stress is rough: in our test on one face of a metal, it went from 0.8 to 1.9 N/m with the mesh and the thickness.", "The cut leaves half of one plane on each side, and a face that ends in a whole plane can have very different values.", "The cut breaks 10.4 Sn–Te (3.19 Å) and 3.5 Pb–Te (3.19 Å) bonds per nm², for the two new faces together.", "The slab is bare and stoichiometric. A learned potential (PET-OMat) chose its cut and starting positions, from which r²SCAN+rVV10 relaxed it. A reconstruction may have been missed, and no other thickness was tried.", "The values leave out spin–orbit coupling.", "The remaining notes are on the crystal's structure and ground state.", "Without spin–orbit coupling, the gap in r²SCAN+rVV10 of a compound of Pb, Bi or Po can be far wider than the real one, as it is in PbTe and Bi₂Te₃."], "caution": "Some of these results are doubtful; see the notes after them.", "values": {"surface_energy_J_per_m2": 0.4, "work_function_eV": null, "tensile_surface_stress_averaged_over_directions_N_per_m": 0.0, "outer_atoms_move_out_from_slab_middle_A": {"Sn": -0.31, "Te": 0.03}}, "structure": {"cell": {"a": 6.375}, "sites": [["Pb", "1a", 0, 0, 0], ["Sn", "3c", 0, 0.5, 0.5], ["Te", "1b", 0.5, 0.5, 0.5], ["Te", "3d", 0.5, 0, 0]], "relaxed_in": "r²SCAN+rVV10", "starting_structure": "an ordered model of a disordered alloy, made by putting other elements into a structure from the Materials Project or the Crystallography Open Database and relaxing it with the learned potential PET-OMat", "slab": {"atoms": 24, "thickness_A": 13.5, "surface_cell": {"a": 6.37, "b": 9.02, "gamma": 90.0}}}, "ground_state": {"method": "r²SCAN+rVV10", "program": "dft", "energy_above_hull_meV_per_atom": 5, "magnetic_order": "none"}, "notes_on_the_results": {"notes": ["The crystal has next to no gap, but the slab has one of 0.60 eV, and its Fermi level is taken at the middle of that. So its levels are unreliable, and aren't given as values.", "The atoms of so soft a crystal can stay where the learned potential left them, with forces under the limit, so the outer atoms' moves are unsure."]}, "run_times": {"this_property": ["The learned potential PET-OMat, first guess at the structure, which DFT may not use (8 atoms): 8 s on 4 vCPUs (Intel Xeon).", "The learned potential PET-OMat, screening and relaxations of candidate slabs, 3 runs (at most 128 atoms): from 36 s (1 face) to 95 s (7 faces) on 16 vCPUs, summing to 2.9 min.", "r²SCAN+rVV10 relaxation in a fixed cell, 4 runs (cell with vacuum): from 17 s (16 atoms, 36 k-points, 4 steps) to 67 s (32 atoms, 18 k-points, 5 steps) on 16 vCPUs, summing to 3.6 min.", "r²SCAN+rVV10 single point, 4 runs (cell with vacuum): from 14 s (16 atoms, 81 k-points) to 79 s (32 atoms, 36 k-points) on 16 vCPUs (AMD EPYC), summing to 4.0 min.", "r²SCAN+rVV10 single point, 3 runs (8 atoms): from 22 s (891 k-points) to 49 s (810 k-points) on 4 vCPUs (AMD EPYC), summing to 1.8 min.", "r²SCAN+rVV10 single point with band energies, 4 runs (cell with vacuum): from 25 s (16 atoms, 81 k-points, bands at 10 k-points) to 2.0 min (32 atoms, 36 k-points, bands at 14 k-points) on 16 vCPUs, summing to 5.5 min.", "Together these used 4.4 vCPU-hours.", "These runs were for 4 cuts of its faces together."]}}